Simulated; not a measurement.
{"material": "amorphous Fe₇₇P₁₆C₇", "nominal_atomic_percent": {"C": 7.0, "Fe": 77.0, "P": 16.0}, "how_its_cells_were_made": "The learned potential PET-OMat-S 1.0 cooled 4 melts of about 100 atoms (starting temperature 2300 to 2600 K) at 64 to 72 K/ps, with its pressure corrected to DFT's, to 45% of their starting temperature, and then to 300 K in a few ps. VASP, in r²SCAN at one k-point, with collinear spin from a ferromagnetic start, then relaxed each glass's atoms and volume at 0 K. So fast a quench leaves more disorder than a real glass has, and the composition may really crystallise or unmix.", "cell": "Number 3 of 4. One cell's values scatter about the glass's.", "atoms_in_the_cell": {"C": 7, "Fe": 77, "P": 16}, "structure": {"method": "A learned potential's quench, relaxed in r²SCAN by VASP.", "cubic_cell_side_angstrom": 10.461, "positions_angstrom": {"C": [[10.17, 2.42, 2.14], [2.71, 3.68, 8.16], [6.14, 2.15, 4.15], [10.4, 9.87, 9.24], [4.05, 10.14, 2.23], [0.84, 0.29, 4.0], [7.13, 7.12, 4.74]], "Fe": [[0.96, 3.66, 5.85], [4.04, 2.27, 4.15], [7.09, 9.48, 1.88], [1.87, 9.34, 5.45], [7.76, 0.8, 3.95], [1.78, 9.07, 9.28], [6.45, 1.87, 2.15], [6.05, 7.53, 0.39], [3.47, 2.61, 6.73], [9.1, 9.1, 3.02], [0.83, 0.78, 2.06], [3.24, 4.53, 4.7], [8.41, 5.52, 9.49], [9.88, 7.82, 9.17], [4.58, 6.56, 8.48], [5.27, 0.27, 3.52], [7.14, 7.49, 8.6], [6.09, 7.1, 6.4], [2.73, 0.2, 3.51], [10.12, 5.37, 0.64], [8.41, 7.99, 6.01], [9.81, 4.24, 2.83], [5.41, 2.92, 0.29], [7.82, 5.42, 5.24], [5.72, 1.01, 5.83], [10.14, 9.47, 0.72], [2.56, 9.46, 1.18], [7.28, 3.25, 9.15], [7.39, 6.9, 2.8], [1.82, 2.92, 3.12], [4.78, 8.36, 2.58], [0.98, 8.93, 3.09], [9.1, 3.87, 7.34], [0.78, 3.0, 0.65], [9.94, 10.02, 5.25], [8.61, 7.5, 0.79], [9.43, 1.27, 9.34], [3.18, 8.06, 7.22], [7.49, 2.63, 5.7], [7.49, 1.21, 7.87], [8.59, 3.2, 0.94], [0.24, 5.49, 8.31], [1.89, 5.32, 1.88], [3.54, 1.5, 1.58], [0.64, 7.83, 7.01], [8.82, 0.93, 1.68], [9.98, 1.81, 3.96], [0.73, 0.03, 7.52], [4.67, 3.99, 2.66], [1.03, 2.56, 8.06], [5.28, 10.39, 0.72], [7.01, 4.92, 1.26], [6.72, 8.95, 4.4], [2.29, 7.01, 4.71], [6.75, 4.96, 7.4], [4.61, 4.03, 8.52], [4.41, 8.74, 5.26], [5.4, 6.29, 4.23], [3.08, 2.45, 9.59], [10.29, 6.71, 2.79], [3.5, 7.27, 0.34], [10.26, 5.82, 5.59], [5.28, 1.1, 8.83], [8.92, 9.59, 7.87], [7.36, 3.79, 3.42], [0.99, 7.37, 0.61], [2.19, 4.86, 9.71], [6.04, 9.41, 7.35], [1.22, 0.84, 10.03], [5.5, 3.94, 5.34], [9.57, 1.59, 6.52], [4.65, 8.89, 9.24], [2.36, 5.3, 7.16], [7.28, 9.64, 9.73], [4.38, 5.13, 0.33], [1.59, 1.41, 5.54], [3.17, 0.21, 7.66]], "P": [[5.23, 6.18, 2.06], [1.18, 5.02, 3.98], [7.78, 10.31, 6.01], [10.43, 7.89, 4.8], [6.2, 5.37, 9.59], [1.96, 6.93, 8.85], [8.8, 6.28, 7.36], [9.83, 3.64, 9.47], [9.28, 3.69, 5.03], [7.18, 1.34, 10.44], [5.87, 2.74, 7.31], [3.39, 0.26, 9.9], [3.66, 0.45, 5.51], [2.98, 3.56, 1.1], [2.5, 7.47, 2.44], [4.06, 6.26, 6.02]]}}, "density": {"method": "The volume that VASP's r²SCAN gave after the learned potential's quench.", "known_error": "Against 31 measured amorphous metals it was 3% high on average, and its root-mean-square error in a change was 9%.", "g_per_cm3": 7.08}}